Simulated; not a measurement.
{"formula": "Ca4AuSn3", "space_group": "P4/mmm", "property": "surface energy and work function", "of": {"face": "(0 0 1)", "terminations": ["half a plane of Ca, with Au at 1.84 Å beneath it as cut", "half a plane of Ca, with Sn at 2.19 Å, Ca at 4.40 Å and Sn at 6.66 Å beneath it as cut"]}, "method": {"name": "r²SCAN on a slab", "program": "dft", "known_error": "In our r²SCAN tests, work functions were 0.2 eV too low on average and up to 0.7 (37 faces of 16 crystals), and five elements' mean surface energies within 21% of measurement; compounds' are untested."}, "notes": ["The surface stress is rough: in our test on one face of a metal, it went from 0.8 to 1.9 N/m with the mesh and the thickness.", "The cut leaves half of one plane on each side, and a face that ends in a whole plane can have very different values.", "The cut breaks 15.9 Ca–Au (3.11 Å), 15.9 Ca–Ca (3.55 Å) and 15.9 Ca–Sn (3.33 Å) bonds per nm², for the two new faces together.", "The slab's two sides differ, so its energy and stress are their means, and any pair of numbers is in the order of the terminations.", "The slab is bare and stoichiometric. A learned potential (PET-OMat) chose its cut and starting positions, from which r²SCAN relaxed it, with its middle held. A reconstruction may have been missed, and no other thickness was tried.", "The values leave out spin–orbit coupling."], "values": {"mean_surface_energy_J_per_m2": 1.02, "work_function_eV": [2.55, 1.7], "mean_tensile_surface_stress_averaged_over_directions_N_per_m": 1.0, "outer_atoms_move_out_from_slab_middle_A": [{"Ca": -0.23}, {"Ca": -0.31}]}, "structure": {"cell": {"a": 3.552, "c": 16.997}, "sites": [["Ca", "2g", 0, 0, 0.108], ["Ca", "2g", 0, 0, 0.3671], ["Au", "1c", 0.5, 0.5, 0], ["Sn", "1d", 0.5, 0.5, 0.5], ["Sn", "2h", 0.5, 0.5, 0.2367]], "relaxed_in": "r²SCAN", "starting_structure": "a calculated one from the Alexandria database", "slab": {"atoms": 16, "thickness_A": 17.0, "surface_cell": {"a": 5.02, "b": 5.02, "gamma": 90.0}}}, "ground_state": {"method": "r²SCAN", "program": "dft", "energy_above_hull_meV_per_atom": 51, "magnetic_order": "none"}, "notes_on_the_results": {"notes": ["Another cut of this face gives 0.94 J/m², as the mean of its two sides."]}, "run_times": {"this_property": ["The learned potential PET-OMat, first guess at the structure, which DFT may not use (8 atoms): 11 s on 4 vCPUs (AMD EPYC).", "The learned potential PET-OMat, screening and relaxations of candidate slabs, 3 runs (at most 112 atoms): from 26 s (1 face) to 5.5 min (15 faces) on 16 vCPUs (AMD EPYC), summing to 6.5 min.", "r²SCAN relaxation in a fixed cell, 6 runs (cell with vacuum): from 31 s (16 atoms, 64 k-points, 4 steps) to 1.7 min (24 atoms, 33 k-points, 6 steps) on 16 vCPUs (Intel Xeon), summing to 7.2 min.", "r²SCAN single point, 10 runs: from 24 s (8 atoms, 1,216 k-points) to 2.6 min (24 atoms, 64 k-points, cell with vacuum) on 16 vCPUs (Intel Xeon), summing to 12 min.", "Together these used 6.9 vCPU-hours.", "These runs were for 6 cuts of its faces together."]}}